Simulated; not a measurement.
{"formula": "CsFeI3", "space_group": "C2/c", "property": "Raman spectrum", "method": {"name": "harmonic modes at Γ, from force constants by displacements in r²SCAN+U+rVV10", "program": "The DFT code, with our own scripts for the modes and their symmetries", "known_error": "In our tests on 11 magnets with a gap, ten of them with a U, half of 62 measured Raman lines were met within 1.2%, and nine in ten within 3.8%."}, "notes": ["Scattering by magnons is left out.", "The values leave out spin–orbit coupling.", "The remaining notes are on the crystal's structure and ground state.", "In our tests on five chlorides and bromides, the gap in r²SCAN with a U was up to 1.5 eV too narrow.", "With spin–orbit coupling a gap in r²SCAN+U+rVV10 is usually too narrow, so it needn't be nearer the real one than the gap without.", "r²SCAN+U+rVV10 can choose the wrong magnetic order, or give one to a crystal that really has none.", "With a U, an order of the d orbitals can distort a crystal far more than it really does."], "caution": "The crystal's structure or ground state is in some doubt; see the notes after the results.", "structure": {"cell": {"a": 8.067, "b": 14.073, "c": 6.804, "beta": 90.55}, "sites": [["Cs", "4e", 0, 0.3313, 0.25], ["Fe", "4a", 0, 0, 0], ["I", "4e", 0, 0.8356, 0.25], ["I", "8f", 0.246, 0.0809, 0.2618]], "relaxed_in": "r²SCAN+U+rVV10 (U = 2.5 eV on Fe)", "starting_structure": "a calculated one from the Materials Cloud three-dimensional crystals database, as copied in the data set Massive Atomic Diversity"}, "values": {"lines_allowed_by_symmetry": 12, "strongest_line_cm-1": null, "strongest_line_percent_of_area": null, "strongest_line_efficiency_1e-9_per_cm_per_sr": null, "total_efficiency_1e-9_per_cm_per_sr": null, "lines": [{"frequency_cm-1": 26, "symmetry": "Bg", "kinetic_energy_and_motion": "I 100%"}, {"frequency_cm-1": 34, "symmetry": "Bg", "kinetic_energy_and_motion": "Cs 90%"}, {"frequency_cm-1": 37, "symmetry": "Ag", "kinetic_energy_and_motion": "Cs 79%, I 21%"}, {"frequency_cm-1": 40, "symmetry": "Bg", "kinetic_energy_and_motion": "Cs 88%"}, {"frequency_cm-1": 52, "symmetry": "Bg", "kinetic_energy_and_motion": "I 99%"}, {"frequency_cm-1": 57, "symmetry": "Ag", "kinetic_energy_and_motion": "I 99%"}, {"frequency_cm-1": 64, "symmetry": "Ag", "kinetic_energy_and_motion": "I 82%, Cs 18%"}, {"frequency_cm-1": 65, "symmetry": "Bg", "kinetic_energy_and_motion": "I 81%, Cs 19%"}, {"frequency_cm-1": 83, "symmetry": "Ag", "kinetic_energy_and_motion": "I 98%"}, {"frequency_cm-1": 84, "symmetry": "Bg", "kinetic_energy_and_motion": "I 98%"}, {"frequency_cm-1": 105, "symmetry": "Bg", "kinetic_energy_and_motion": "I 99%"}, {"frequency_cm-1": 121, "symmetry": "Ag", "kinetic_energy_and_motion": "I 100%"}], "optical_modes_by_where_symmetry_allows_them": {"Raman": "5Ag + 7Bg", "infrared": "7Au + 8Bu"}}, "ground_state": {"method": "r²SCAN+U+rVV10", "program": "dft", "energy_above_hull_meV_per_atom": 0, "magnetic_order": "antiferromagnetic"}, "notes_on_the_results": {"notes": ["The lines' areas aren't calculated. The DFT code gives a magnet's only in a GGA, and in PBEsol without a U this one has no gap, or almost none.", "A separate calculation of its harmonic spectrum, by frozen waves, found no imaginary mode at its own wavevectors.", "The remaining notes are on the crystal's structure and ground state.", "The crystal's relaxation began in space group P6_3/mmc with 10 atoms in the primitive cell, and didn't keep that symmetry.", "The ground state's band edges weren't searched for again with spin–orbit coupling, so its gap with that may be too wide."]}, "run_times": {"this_property": ["r²SCAN+U+rVV10 finite-difference Γ-point phonons with their ground state (20 atoms, 24 k-points, spin-polarised): 39 min on 16 vCPUs (Intel Xeon).", "PBEsol single point (20 atoms, 18 k-points, spin-polarised): 82 s on 4 vCPUs (Intel Xeon).", "Together these used 11 vCPU-hours."]}}